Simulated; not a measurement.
{"formula": "W4Cr2Al3C3", "space_group": "C2/c", "property": "plasma frequency and Fermi velocity", "method": {"name": "r²SCAN", "program": "The DFT code and BoltzTraP2 26.3.1", "known_error": "In our tests on 28 metals, its plasma frequencies missed the measured ones by 13% in the median and were mostly too high, most of all in the magnets Fe and FeSn, at 1.7 and 2.6 times the measured."}, "notes": ["BoltzTraP2 interpolated the bands from 1418 irreducible k-points. The sums over the Fermi surface are at 300 K, without spin–orbit coupling. The plasma frequency is Drude's, unscreened. All electrons are taken to have one mean free path λ, which isn't calculated. Correlations that make electrons heavier are left out.", "These are the figures of the magnetic order that is given, and can change much with that order.", "The remaining notes are on the crystal's structure and ground state.", "r²SCAN puts the magnetic metals Cr, Fe and Co too low in energy beside many of their compounds, so one that has been made can seem unstable, most of all where that element is among its competing phases.", "r²SCAN can give a metal moments that are too large, or that the real one lacks, and can choose the wrong order."], "values": {"plasma_frequency_eV": 2.47, "rms_fermi_velocity_1e5_m_per_s": 2.74, "resistivity_times_mean_free_path_1e-16_ohm_m2": 24.6, "lowest_plasma_frequency_eV": 1.85, "highest_plasma_frequency_eV": 2.82, "resistivity_times_mean_free_path_along_best_axis_1e-16_ohm_m2": 20.2, "resistivity_times_mean_free_path_along_worst_axis_1e-16_ohm_m2": 36.0, "spin_polarisation_of_current_percent": -46}, "structure": {"cell": {"a": 8.869, "b": 5.112, "c": 13.846, "beta": 102.54}, "sites": [["W", "8f", 0.1129, 0.0854, 0.0884], ["W", "8f", 0.221, 0.0836, 0.4115], ["Cr", "8f", 0.0525, 0.4166, 0.9085], ["Al", "4e", 0, 0.9154, 0.25], ["Al", "8f", 0.1652, 0.4193, 0.2502], ["C", "4c", 0.25, 0.25, 0], ["C", "8f", 0.0808, 0.2576, 0.5001]], "relaxed_in": "r²SCAN", "starting_structure": "a calculated one from the Open Quantum Materials Database"}, "ground_state": {"method": "r²SCAN", "program": "dft", "energy_above_hull_meV_per_atom": 134, "magnetic_order": "ferromagnetic"}, "notes_on_the_results": {"notes": ["The plasma frequency is 2.82 eV at 3° from a, 2.62 along b and 1.85 at 3° from the normal to the ab plane, with a root mean square of 2.47.", "The resistivity times λ is 20.2 × 10⁻¹⁶ Ω m² at 6° from the normal to the bc plane, 22.3 along b and 36.0 at 6° from c, with a harmonic mean of 24.6.", "The mean plasma frequency is 1.28 eV for the majority spin and 2.11 eV for the minority spin, which add in squares. In these sums the two spins have 0.18 and 0.21 states per eV and atom, with root-mean-square velocities of 2.08 and 3.20 × 10⁵ m/s. With one relaxation time, the current's spin polarisation is 46%, in favour of the minority spin."]}, "run_times": {"this_property": ["r²SCAN single point with band energies, 11 runs (24 atoms, 300 k-points, spin-polarised): from 45 s (bands at 70 k-points) to 3.0 min (bands at 354 k-points) on 16 vCPUs (Intel Xeon), summing to 22 min.", "BoltzTraP2, band interpolation and Boltzmann transport, 4 runs (24 atoms, 22 bands): from 4 s (70 irreducible k-points) to 15 s (1,418 irreducible k-points) on 4 vCPUs (AMD EPYC), summing to 32 s.", "Together these used 5.8 vCPU-hours."]}}